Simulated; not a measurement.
{"formula": "Ni3Ti3Te2O16", "space_group": "Cm", "property": "electric field gradients and quadrupole couplings", "method": {"name": "r²SCAN+U (U = 2.4 eV on Ni and 1.4 eV on Ti)", "program": "our DFT code", "known_error": "In our tests on 74 crystals, none a known magnet or with a U, 83 quadrupole couplings lay typically 10% from the measured ones, but small ones can be far off, and in four salts with nearly degenerate d orbitals Fe's Mössbauer splittings were mostly 1.6 to 3 times too large."}, "notes": ["The gradients are for atoms at rest. Vzz is the tensor's principal value of largest size. A coupling is the size of eQVzz/h, for the isotope's tabulated quadrupole moment Q (Stone, IAEA, INDC(NDS)-0833, 2021). A site's number counts its element's sites in the structure's order.", "Spin–orbit coupling is left out, which can move the gradients at and beside Te. In our tests it moved some heavy elements' by next to nothing, and Bi's in Bi₂Se₃ by over half.", "The gradients are those of the magnetic state, whose order, uneven filling of the orbitals or slight distortion can give a site a gradient or an asymmetry that the structure's symmetry forbids. Where it makes a site's atoms differ, the largest is given. An NQR line leaves out the hyperfine field of that order, which would split it.", "The remaining notes are on the crystal's structure and ground state.", "In our tests on oxides of divalent Mn or Ni, the gap in r²SCAN with a U was mostly too narrow, by up to 1.8 eV.", "r²SCAN+U can choose the wrong magnetic order, or give one to a crystal that really has none."], "caution": "Some of these results are doubtful; see the notes after them.", "structure": {"cell": {"a": 10.315, "b": 5.848, "c": 9.12, "beta": 90.9}, "sites": [["Ni", "2a", 0, 0, 0], ["Ni", "4b", 0.0824, 0.2536, 0.5023], ["Ti", "2a", 0.3303, 0, 0.5121], ["Ti", "4b", 0.2579, 0.2512, 0.0043], ["Te", "2a", 0.5099, 0, 0.7782], ["Te", "2a", 0.8461, 0, 0.2832], ["O", "2a", 0.0089, 0, 0.3867], ["O", "2a", 0.1632, 0, 0.5951], ["O", "2a", 0.1769, 0, 0.093], ["O", "2a", 0.3546, 0, 0.9005], ["O", "2a", 0.5058, 0, 0.4069], ["O", "2a", 0.6468, 0, 0.6306], ["O", "2a", 0.6979, 0, 0.1421], ["O", "2a", 0.8231, 0, 0.895], ["O", "4b", 0.0891, 0.2639, 0.8904], ["O", "4b", 0.2687, 0.2619, 0.397], ["O", "4b", 0.4066, 0.2767, 0.1432], ["O", "4b", 0.4249, 0.2145, 0.6444]], "relaxed_in": "r²SCAN+U (U = 2.4 eV on Ni and 1.4 eV on Ti)", "starting_structure": "a calculated one from the Alexandria database"}, "values": {"sites": {"Ni1": {"Vzz_1e21_V_per_m2": -2.52, "asymmetry": 0.09, "isotope": "61Ni", "quadrupole_coupling_size_MHz": 9.88, "highest_NQR_line_MHz": 4.95}, "Ni2": {"Vzz_1e21_V_per_m2": 3.11, "asymmetry": 0.51, "isotope": "61Ni", "quadrupole_coupling_size_MHz": 12.2, "highest_NQR_line_MHz": 6.35}, "Ti1": {"Vzz_1e21_V_per_m2": 3.39, "asymmetry": 0.98, "isotope": "49Ti", "quadrupole_coupling_size_MHz": 20.2, "highest_NQR_line_MHz": 3.88}, "Ti2": {"Vzz_1e21_V_per_m2": -8.45, "asymmetry": 0.3, "Vzz_axis": "towards a neighbouring O", "isotope": "49Ti", "quadrupole_coupling_size_MHz": 50.5, "highest_NQR_line_MHz": 10.7}, "Te1": {"Vzz_1e21_V_per_m2": 8.32, "asymmetry": 0.73}, "Te2": {"Vzz_1e21_V_per_m2": 4.66, "asymmetry": 0.89}, "O1": {"Vzz_1e21_V_per_m2": -12.7, "asymmetry": 0.85, "isotope": "17O", "quadrupole_coupling_size_MHz": 7.88, "highest_NQR_line_MHz": 2.14}, "O2": {"Vzz_1e21_V_per_m2": -7.83, "asymmetry": 0.53, "isotope": "17O", "quadrupole_coupling_size_MHz": 4.85, "highest_NQR_line_MHz": 1.38}, "O3": {"Vzz_1e21_V_per_m2": -1.57, "asymmetry": 0.79, "isotope": "17O", "quadrupole_coupling_size_MHz": 0.973, "highest_NQR_line_MHz": 0.266}, "O4": {"Vzz_1e21_V_per_m2": 10.0, "asymmetry": 0.41, "isotope": "17O", "quadrupole_coupling_size_MHz": 6.19, "highest_NQR_line_MHz": 1.8}, "O5": {"Vzz_1e21_V_per_m2": -11.2, "asymmetry": 0.12, "isotope": "17O", "quadrupole_coupling_size_MHz": 6.91, "highest_NQR_line_MHz": 2.07}, "O6": {"Vzz_1e21_V_per_m2": 7.43, "asymmetry": 0.8, "isotope": "17O", "quadrupole_coupling_size_MHz": 4.6, "highest_NQR_line_MHz": 1.26}, "O7": {"Vzz_1e21_V_per_m2": 7.33, "asymmetry": 0.4, "isotope": "17O", "quadrupole_coupling_size_MHz": 4.54, "highest_NQR_line_MHz": 1.32}, "O8": {"Vzz_1e21_V_per_m2": 2.99, "asymmetry": 0.57, "isotope": "17O", "quadrupole_coupling_size_MHz": 1.85, "highest_NQR_line_MHz": 0.525}, "O9": {"Vzz_1e21_V_per_m2": 11.8, "asymmetry": 0.39, "isotope": "17O", "quadrupole_coupling_size_MHz": 7.31, "highest_NQR_line_MHz": 2.13}, "O10": {"Vzz_1e21_V_per_m2": 11.6, "asymmetry": 0.53, "isotope": "17O", "quadrupole_coupling_size_MHz": 7.19, "highest_NQR_line_MHz": 2.06}, "O11": {"Vzz_1e21_V_per_m2": 9.13, "asymmetry": 0.29, "isotope": "17O", "quadrupole_coupling_size_MHz": 5.65, "highest_NQR_line_MHz": 1.67}, "O12": {"Vzz_1e21_V_per_m2": 8.37, "asymmetry": 0.52, "isotope": "17O", "quadrupole_coupling_size_MHz": 5.18, "highest_NQR_line_MHz": 1.48}}}, "ground_state": {"method": "r²SCAN+U", "program": "our DFT code", "energy_above_hull_meV_per_atom": 123, "magnetic_order": "ferromagnetic", "kind_of_order_is_decided_in_this_method": false}, "notes_on_the_results": {"notes": ["The gradient at Ni1 and Ni2 is less sure than the known error says. In our repeats of gradients over 0.3 × 10²¹ V/m² that passed our other checks, our DFT code's and VASP's sizes differed by over a quarter at 17 of 48 sites of Ni and 12 of 44 of Ir, against 4% of all others.", "Where the asymmetry is near 1, Vzz's sign and axis say little.", "The remaining notes are on the crystal's structure and ground state.", "The magnetic order is undecided, since the lowest states are too close to rank with confidence.", "The electrons with a U may settle in several states, and this is the lowest that a search found in this cell."]}, "run_times": {"this_property": ["Our DFT code, r²SCAN+U single point with electric field gradients (24 atoms, 160 k-points, spin-polarised): 2.4 min on 16 vCPUs (AMD EPYC)."]}}